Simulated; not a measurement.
{"formula": "YPd8Zn2", "space_group": "C2/m", "property": "optical response and colour of a metal", "method": {"name": "r²SCAN", "program": "dft", "known_error": "In our tests on 21 metals, its reflectance near 633 nm missed the measured one by 4 percentage points in the median, but by 19 to 28 in copper, TiN and AuAl₂, and in an earlier test by 38 in VN."}, "notes": ["The spectrum is that of independent particles, without local fields or spin–orbit coupling. The free electrons' damping isn't calculated, but taken as 0.1 eV. The transitions between bands are smeared by 0.1 eV, and their lifetimes, which would smooth peaks and dips, are left out.", "A reflectance is a flat surface's at normal incidence, and the colour is that of its mirror reflection in daylight. They and ε are means over polarisations. The film is free-standing and has that mean ε, and the sunlight is AM1.5G. The sphere is far smaller than the wavelength, and a value for a range is a mean over photon energy.", "The lowest plasmon is taken as the first energy at which ε₁ rises through zero with an ε₂ under 2, or under 5 if that zero is sharp."], "structure": {"cell": {"a": 13.923, "b": 4.078, "c": 6.328, "beta": 108.05}, "sites": [["Y", "2a", 0, 0, 0], ["Pd", "4i", 0.1023, 0, 0.4753], ["Pd", "4i", 0.1838, 0, 0.9265], ["Pd", "4i", 0.3506, 0, 0.784], ["Pd", "4i", 0.4549, 0, 0.278], ["Zn", "4i", 0.276, 0, 0.3482]], "relaxed_in": "r²SCAN", "starting_structure": "a calculated one from the Alexandria database"}, "values": {"unscreened_plasma_energy_of_free_electrons_eV": 3.53, "least_unscreened_plasma_energy_over_polarisations_eV": 3.11, "polarisation_of_plasmon_and_onset": "in the direction in which the crystal conducts best", "lowest_plasmon_eV": null, "interband_onset_eV": null, "reflectance_percent": {"450 nm": 55, "550 nm": 58, "633 nm": 59, "650 nm": 59}, "permittivity_at_633_nm": {"ε1": -3.9, "ε2": 23}, "interband_ε2": {"0.5 eV": 73, "0.75 eV": 50, "1 eV": 39, "1.25 eV": 32, "1.5 eV": 28, "2 eV": 22, "3 eV": 12, "5 eV": 5.9}, "plasmonic_quality_−ε1/ε2_at_633_nm": 0.17, "colour_CIELAB": {"L*": 81, "a*": 0, "b*": 3, "C*": 3}, "sunlight_absorbed_by_an_opaque_piece_percent": 39, "daylight_through_a_10_nm_film_percent": 22, "width_of_hyperbolic_range_eV": 0.0, "absorption_of_a_small_sphere_in_water_um2_per_um3": {"400 to 700 nm": 17, "700 to 1350 nm": 4.8}, "mean_interband_ε2_from_800_to_2500_nm": 42}, "ground_state": {"method": "r²SCAN", "program": "dft", "energy_above_hull_meV_per_atom": 53, "magnetic_order": "none"}, "notes_on_the_results": {"notes": ["The free electrons' plasma energy is 3.53 eV (4.1 nearly perpendicular to the bc plane, 3.3 at 10° from c and 3.1 along b). The plasmon is given for light polarised in the direction in which the crystal conducts best. That polarisation's ε₁ first rises through zero at 8.06 eV, but with an ε₂ of 3.0 that is too damped to count as a plasmon. With such a loss a zero counts only if its width is under a fifth of its energy, and this one's width is more than that energy. That polarisation has no plasmon up to 24 eV.", "For light polarised in the direction in which the crystal conducts best, the ε₂ of the transitions between bands is already over 1 at 0.3 eV, the lowest energy that is looked at, so no onset is given.", "At 633 nm, depending on the polarisation, the reflectance runs from 55 to 61%, a contrast of 6 points.", "The absorption of a small sphere of it in water has no strong, clear peak between 0.5 and 5 eV, but rises to 84 μm² per μm³ by 5 eV. The sphere's plasmon needs ε₁ near −3.5 and a small ε₂.", "From 0.89 eV to 1.20 eV, ε₁ is negative for one polarisation and positive for another, and that is the widest of several such stretches. But to count as hyperbolic it has to be larger in size than ε₂ in both, and no such range is 0.05 eV wide. Within that stretch it comes nearest at 1.00 eV, where ε is −13 + 46i at 29° from c and 1.8 + 41i along b."]}, "run_times": {"this_property": ["r²SCAN single point with independent-particle optics (11 atoms, 392 k-points, 196-point k-mesh for the optics, 187 bands, k·p interpolation between the k-points): 55 s on 16 vCPUs (Intel Xeon)."]}}